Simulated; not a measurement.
{"fragment": "AlI", "formula": "AlI", "face": "NiAl(100)", "about": "Part of a network of reactions for the thermal atomic layer deposition of NiAl on itself. The slab was cut from the crystal at rev-vdW-DF2's lattice (a = 2.881 Å), and is 8.6 Å thick, with its lowest 57% of atoms held and Al outermost. In rev-vdW-DF2 its surface energy is 26% above that of the lowest face that was tried, (110), at chemical potentials midway between those of the film's equilibria with its two neighbouring solids. In rev-vdW-DF2's tests of this slab with Cl, CO and an adatom, a finer k-mesh than the energies' moved an energy of adsorption by up to 0.02 eV (1.4%), a wider cell (where the site was the same) by 0.007 eV (0.4%), and more held layers by 0.03 eV (1.9%), where the percentages are of those energies' mean size.", "method": "Plane-wave PAW DFT. rev-vdW-DF2 made the structures and vibrations, from starts that learned potentials proposed, and r²SCAN+rVV10, optB88-vdW and RPBE are single points on those structures. optB88-vdW is close kin to rev-vdW-DF2, so their agreement shows little, and RPBE has no dispersion, so it binds large fragments too weakly. A star marks what is adsorbed. Each fragment is alone in its cell on a clean face, where a film that grows is crowded and rough. Energies are electronic, with no zero-point energy unless they say so. The slab is Al48Ni36, with its lowest 48 atoms held, in a cell of 1.00 nm² by 25 Å, with a dipole correction. Its k-mesh is 2×2 shifted for structures and 3×3 shifted for energies, which are extrapolated from a Gaussian smearing of 0.2 eV. Each energy had a search for lower electronic states. rev-vdW-DF2's also tested for a magnet, and the other methods have spin only where it found one. Free molecules and solids were relaxed in rev-vdW-DF2 too, in cells and meshes of their own, and each method has one cutoff for them and the slab. Atoms count as bonded within 1.22 times the sum of their covalent radii plus 0.1 Å, and hollows of different stacking aren't told apart. Wavenumbers are with the slab held still, so by the reduced mass the stretch of a bond to one of its atoms is too low, by up to about half where that atom is much the lighter.", "search": "The learned potential PET-MAD relaxed 40 starts, which were made by docking it at random sites. It then tried 16 changes to the lowest. Another learned potential relaxed 48 more starts. DFT relaxed 3 of the proposed structures.", "known_errors": ["Against 9 binding energies of H, O and small molecules on Ru, Rh and Ir, derived from measurements, the mean absolute error was 0.33 eV (29% of the mean size) in rev-vdW-DF2, 0.49 (43%) in r²SCAN+rVV10, 0.33 (29%) in optB88-vdW and 0.29 (25%) in RPBE. In rev-vdW-DF2, all of them were too strong. RPBE's error is mostly that of NH₃ and two alkanes, which it binds too weakly or not at all. In rev-vdW-DF2, 7 differences between them of over 0.2 eV (0.61 on average) were 25% off, and 100% had the right sign. So rev-vdW-DF2 missed our pass mark (0.2 eV and 25%, with differences under 50% off and 85% right in sign). Trends between faces are barely tested. No measured case had a halogen, a precursor or a large ligand, or was on Mo or a compound.", "In all 26 whole reactions that were checked against tabulated enthalpies (of metal halides, carbonyls and RuO₄), all four methods put the way from the gaseous precursor to the film too far uphill, by a mean 1.6 to 1.9 eV a molecule (47% to 57% of the mean size). Their spread doesn't show this error, and how it's shared among the steps is unknown.", "A random 75 early fragments were searched again, about three times as hard and from another seed. In rev-vdW-DF2 that found a state over 0.1 eV lower (3% of a mean formation energy) in 6 of them, by at most 0.8 eV. The larger ones among them had had about 50 to 65 starts on PET-MAD, where later ones have 112."], "first_starts_that_became_something_else_on_PET-MAD": {"Al* + I*": 8}, "adsorption_energy_eV": {"reaction": "AlI(g) → AlI*", "rev-vdW-DF2": -2.76, "r²SCAN+rVV10": -3.18, "optB88-vdW": -2.75, "RPBE": -2.54, "range": "0.64 eV, 23% of their mean size (0.43 eV without RPBE)", "signs": "agree"}, "formation_energy_eV": {"reaction": "Al(solid) + HI(g) → AlI* + 0.5 H2(g)", "rev-vdW-DF2": -2.26, "r²SCAN+rVV10": -2.32, "optB88-vdW": -2.43, "RPBE": -2.14, "range": "0.29 eV, 13% of their mean size (0.17 eV without RPBE)", "signs": "agree"}, "desorption": {"about": "Whole, by detailed balance with an ideal gas, assuming that every collision sticks with no barrier, on 15 sites a nm². It may react sooner. The adsorbate's atoms vibrate harmonically on a rigid slab, with imaginary modes and those under 50 cm⁻¹ raised to that, which understates the entropy of what is loosely bound.", "°C": [200, 300, 400], "rev-vdW-DF2_zero_point_change_on_adsorbing_eV": 0.04, "free_energy_of_adsorption_at_10_Pa_eV": {"rev-vdW-DF2": [-1.51, -1.26, -1.02], "r²SCAN+rVV10": [-1.94, -1.69, -1.44], "optB88-vdW": [-1.5, -1.25, -1.01], "RPBE": [-1.3, -1.05, -0.8]}, "log10_rate_constant_per_s": {"rev-vdW-DF2": [-12.3, -7.3, -3.9], "r²SCAN+rVV10": [-16.8, -11.1, -7.1], "optB88-vdW": [-12.2, -7.3, -3.8], "RPBE": [-10.0, -5.5, -2.3], "range": [6.8, 5.6, 4.8], "range_without_RPBE": [4.6, 3.8, 3.3]}}, "in_rev-vdW-DF2": {"bonded": "Al to 4 Al", "bonds_to_the_slab_Å": {"Al1–Al(s)": [2.67, 2.67, 2.67, 2.67]}, "own_bonds_Å": {"Al1–I2": 2.52}, "bader_charge_e": -0.11, "bader_charges_e": {"Al1": 0.61, "I2": -0.72}, "work_function_eV": {"clean": 4.22, "with_it": 5.06}, "largest_move_of_a_slab_atom_Å": 0.23, "wavenumbers_cm-1": "19 19 90 178 181 393", "poses_and_their_eV_above_it_on_the_structures_mesh": [["Al to 4 Al", 0.0], ["Al to 4 Al; I to 1 Al", 0.22]], "structure_Å": "Al1 0.00 0.00 1.88; I2 -0.01 0.01 4.41; Al(s) -0.39 1.92 0.08; Al(s) 1.92 0.38 0.08; Al(s) -1.92 -0.38 0.07; Al(s) 0.39 -1.92 0.08"}, "run_times": ["a search for a fragment's poses with the learned potential PET-MAD (86 atoms): 115 s on 16 vCPUs (AMD EPYC).", "relaxations with a learned potential, and not DFT (86 atoms): 3 s on one shared H100.", "rev-vdW-DF2 relaxation of a slab, 4 runs (84 to 86 atoms): 44 to 75 s each on 16 vCPUs (AMD EPYC, Intel Xeon).", "rev-vdW-DF2 single point on a slab, with a search for lower electronic states, 3 runs (84 to 86 atoms): 25 to 516 s each on 16 vCPUs (AMD EPYC, Intel Xeon).", "r²SCAN+rVV10 single point on a slab, with a search for lower electronic states, 2 runs (84 to 86 atoms): 149 to 214 s each on 16 vCPUs (AMD EPYC, Intel Xeon).", "optB88-vdW single point on a slab, with a search for lower electronic states, 2 runs (84 to 86 atoms): 37 to 55 s each on 16 vCPUs (AMD EPYC, Intel Xeon).", "RPBE single point on a slab, with a search for lower electronic states, 2 runs (84 to 86 atoms): 58 to 98 s each on 16 vCPUs (Intel Xeon).", "rev-vdW-DF2 force constants of an adsorbate by finite differences in the DFT code (86 atoms): 136 s on 16 vCPUs (Intel Xeon)."]}